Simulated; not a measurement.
{"formula": "CaCePa2O8", "space_group": "I-4m2", "property": "spin–orbit splittings at the band edges", "method": {"name": "r²SCAN with spin–orbit coupling", "program": "dft", "known_error": "In our tests on 11 semiconductors with no atom heavier than tellurium, r²SCAN's split-off energies were typically 5% under the measured ones (in Carrier and Wei, arXiv:cond-mat/0403409), while its gaps are usually too narrow, and its spin splittings have had only one test against measurement (Sakano et al., arXiv:1205.3005)."}, "notes": ["The bands, and so the gap, were made self-consistent with spin–orbit coupling, with no atom moved.", "The remaining notes are on the crystal's structure and ground state.", "Few compounds of Pa have been made, so a missing competing phase is likelier than usual.", "Where empty 5f levels set the gap, that in r²SCAN can be far narrower than a hybrid functional's, and we haven't tested it against measurement."], "values": {"r²SCAN_gap_without_the_coupling_eV": 2.18, "r²SCAN_gap_with_the_coupling_eV": 2.1, "valence_top_at": "Γ", "conduction_bottom_at": "Γ", "valence_spin_splitting_meV": 0, "valence_spin_splitting_coefficient_α_eV_Å": "under 0.05", "conduction_spin_splitting_meV": 0, "conduction_spin_splitting_coefficient_α_eV_Å": "under 0.05"}, "structure": {"cell": {"a": 5.403, "c": 10.734}, "sites": [["Ca", "2a", 0, 0, 0], ["Ce", "2c", 0, 0.5, 0.25], ["Pa", "2b", 0, 0, 0.5], ["Pa", "2d", 0, 0.5, 0.75], ["O", "16j", 0.2364, 0.2453, 0.6272]], "relaxed_in": "r²SCAN", "starting_structure": "a calculated one from the Alexandria database"}, "ground_state": {"method": "r²SCAN", "program": "dft", "energy_above_hull_meV_per_atom": 0, "magnetic_order": "none"}, "notes_on_the_results": {"notes": ["Without the coupling, the conduction edge at Γ has three levels within 156 meV. With it, the second pair of levels there lies 102 meV higher than the first, and the third 274 meV higher. The closest fit to one threefold level has a split-off energy of 194 meV, with the reverse of the coupling's sign in p orbitals. That doesn't count as a value, since they may be unrelated f levels of Ce or Pa.", "Without the coupling, the valence edge isn't a threefold level that lies clear of the other bands, so it gets no split-off energy.", "Spins at the valence edge: the band's two branches lie within 1 meV of each other. Near Γ they have no splitting that is linear in k, or one with a coefficient under 0.05 eV Å.", "Spins at the conduction edge: the band's two branches lie within 1 meV of each other. Near Γ they have no splitting that is linear in k, or one with a coefficient under 0.05 eV Å."]}, "run_times": {"this_property": ["r²SCAN+SOC single point with band energies (12 atoms, 75 k-points, with a search for the band edges over many further k-points): 14 s on 16 vCPUs (AMD EPYC)."]}}